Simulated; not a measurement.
{"formula": "MgCuBi", "space_group": "F-43m", "property": "plasma frequency and Fermi velocity", "method": {"name": "r²SCAN", "program": "The DFT code and BoltzTraP2 26.3.1", "known_error": "In our tests on 28 metals, its plasma frequencies missed the measured ones by 13% in the median and were mostly too high, most of all in the magnets Fe and FeSn, at 1.7 and 2.6 times the measured."}, "notes": ["BoltzTraP2 interpolated the bands from 120 irreducible k-points. The sums over the Fermi surface are at 300 K, without spin–orbit coupling. The plasma frequency is Drude's, unscreened. All electrons are taken to have one mean free path λ, which isn't calculated. Correlations that make electrons heavier are left out."], "structure": {"cell": {"a": 6.36}, "sites": [["Mg", "4a", 0, 0, 0], ["Cu", "4c", 0.25, 0.25, 0.25], ["Bi", "4b", 0.5, 0.5, 0.5]], "relaxed_in": "r²SCAN", "starting_structure": "a calculated one from the Materials Project"}, "values": {"plasma_frequency_eV": 3.37, "rms_fermi_velocity_1e5_m_per_s": 7.89, "resistivity_times_mean_free_path_1e-16_ohm_m2": 35.0}, "ground_state": {"method": "r²SCAN", "program": "dft", "energy_above_hull_meV_per_atom": 29, "magnetic_order": "none"}, "run_times": {"this_property": ["r²SCAN single point with band energies, 3 runs (3 atoms, 9×9×9 k-mesh): from 8 s (bands at 56 k-points) to 12 s (bands at 320 k-points) on 4 vCPUs (AMD EPYC), summing to 30 s.", "BoltzTraP2, band interpolation and Boltzmann transport, 2 runs (3 atoms, 3 bands): 6 s (120 irreducible k-points) and 7 s (56 irreducible k-points) on 4 vCPUs (AMD EPYC).", "Together these used 2.9 vCPU-minutes."]}}